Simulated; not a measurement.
{"step": "SiH3Cl* → SiH2Cl* + H*", "covered_by": "F*, 21 in the cell, or 15.4 a nm²", "face": "C54-TiSi₂(111)", "about": "Part of a network of reactions for the thermal atomic layer deposition of TiSi2 on itself. The slab was cut from the crystal at rev-vdW-DF2's lattice (a = 4.805, b = 8.267, c = 8.541 Å), and is 6.9 Å thick, with its lowest 42% of atoms held and Si outermost. In rev-vdW-DF2 it had the lowest surface energy of 26 endings of 9 low-index faces that aren't polar, each in its smallest cell, at chemical potentials midway between those of the film's equilibria with its two neighbouring solids. In rev-vdW-DF2's tests of this slab with Cl, CO and an adatom, a finer k-mesh than the energies' moved an energy of adsorption by up to 0.01 eV (1.1%), a wider cell (where the site was the same) by 0.006 eV (0.5%), and more held layers by 0.04 eV (3.5%), where the percentages are of those energies' mean size. The film is taken to be this form of the crystal, though it may grow in another, or be amorphous.", "method": "Plane-wave PAW DFT in our DFT code. rev-vdW-DF2 made the structures and vibrations, from starts that learned potentials proposed, and r²SCAN+rVV10, optB88-vdW and RPBE are single points on those structures. optB88-vdW is close kin to rev-vdW-DF2, so their agreement shows little. RPBE has no dispersion, so it binds large fragments too weakly, to the slab and to each other. A star marks what is adsorbed. Energies are electronic, with no zero-point energy unless they say so. PET-MAD ran with D3 dispersion. The slab is Ti24Si48, with its lowest 30 atoms held, in a cell of 1.36 nm² by 25 Å, with a dipole correction. Its k-mesh is 2×2 shifted for structures and 3×3 for energies, which are extrapolated from a Gaussian smearing of 0.2 eV. Each energy had a search for lower electronic states. rev-vdW-DF2's also tested for a magnet, and the other methods have spin only where it found one. In a bond or a structure the slab's atoms are marked (s) and the layer's (l), and z is from the slab's highest atom under the layer alone. Atoms count as bonded within 1.22 times the sum of their covalent radii plus 0.1 Å, and hollows of different stacking aren't told apart. Wavenumbers are with the slab held still, so by the reduced mass the stretch of a bond to one of its atoms is too low, by up to about half where that atom is much the lighter. The layer is held still too, so the stretch of a heavy atom's bond to one of its light atoms can be several times too low. The layer's copies are spectators, and whatever the equation names is added to them. Every structure has that same count, which stay whole on the slab but are arranged anew, and its energy is taken against the layer alone, as its own search arranged it, which needn't be the lowest way. What is added can squeeze the spectators into the rest of a small cell, which can cost more than on a wide face at this coverage. Only a metal atom that is added, bare or in a complex, may bond to spectators, and not if one of its ligands is their like. Any other bond to one counts as another species, and so as another step. Whether such a layer would form, or last at a process's temperature, isn't tested here. Each reactant and product is at its lowest found, in a cell of its own with the whole layer. But SiH3Cl* was sought by landing the free molecule, so a lower form may lie behind a barrier. A path may pass through such a form, and the values still count from the given one.", "the_layer_alone_in_rev-vdW-DF2": {"copies_by_their_bonds": {"F to 1 Si and 1 Ti": 11, "F to 1 Si": 9, "F to 2 Ti": 1}, "it_rebuilds_the_face": "It moves atoms of the slab by up to about 1.7 Å."}, "search": "The learned potential PET-MAD began 18 scans and 40 guesses with the bonds half made, tried tops in 112 further arrangements of the spectators, and refined the lowest. DFT tried 2 of its lowest paths, and a lower one may exist. Moves between sites, of the spectators too, are taken to be faster than the step.", "known_errors": ["Against 15 barriers of small molecules on Ru, Rh, Ir and NiAl, derived from measurements (three are those of functionals that match molecular beams, one of them RPBE), the mean absolute error was 0.41 eV (46% of the mean size) in rev-vdW-DF2, 0.50 (55%) in r²SCAN+rVV10, 0.35 (39%) in optB88-vdW and 0.16 (18%) in RPBE. On average rev-vdW-DF2 put the 7 from the gas 0.56 eV (77%) too low, the 5 splittings on the surface 0.29 eV (31%) too low and the 3 recombinations 0.28 eV (22%) too high. In rev-vdW-DF2, 29 differences between them of over 0.2 eV (0.87 on average) were 58% off, and 86% had the right sign. So rev-vdW-DF2 missed our pass mark (0.2 eV and 25%, with differences under 50% off and 85% right in sign). RPBE met it. Trends between faces are barely tested. No measured case had a halogen, a precursor or a large ligand, or was on Mo or a silicide.", "That check is of clean faces. Among spectators only two values were checked, water's binding among O on Ru and CO's barrier to burning among O on Rh (with 0.44 of a layer, against the measured 0.5), and the mean absolute error was 0.18 eV (20% of the mean size) in rev-vdW-DF2, 0.33 (37%) in r²SCAN+rVV10, 0.18 (21%) in optB88-vdW and 0.27 (30%) in RPBE. These are too few for a pass.", "A lower arrangement may exist. A fragment that is no step's reactant has seldom had such a start.", "Of 161 random states and tops on covered faces, a search twice as long from another seed found one lower by over 0.1 eV for 29 (18%), by 1.12 eV at most, and only a higher one for 25. It found one for 1 of the 2 that had none.", "In 14 random cases with no spin in the narrower cells, VASP's r²SCAN+rVV10 gave the saddles' heights over their two ends within 0.008 eV of this program's on average (1.0% of their mean size), and 0.04 eV at worst."], "outcome": "The top is a saddle that was converged on DFT's forces, with a negative curvature along its mode. DFT relaxations from its two sides gave the structures before and after it. Those could stop at 0.05 eV/Å, so either may be a shelf and no true minimum.", "top_above_the_free_molecule_eV": {"covered": {"r²SCAN+rVV10": 0.44, "optB88-vdW": 0.67, "RPBE": 1.89, "signs": "agree"}}, "top_above_the_products_eV": {"covered": {"r²SCAN+rVV10": 1.66, "optB88-vdW": 1.74, "RPBE": 3.34}}, "rates": {"about": "By transition-state theory, at kT/h over the highest in free energy of the top and the two sides, with no tunnelling, diffusion or count of equivalent paths. Where two fragments meet, a constant is per site, and is to be multiplied by both coverages. The adsorbate's atoms vibrate harmonically on a rigid slab, with imaginary modes and those under 50 cm⁻¹ raised to that, which understates the entropy of what is loosely bound. They leave out the layer's own vibrations and the entropy of its arrangements. The reactants apart have no energy here, so no rise to them is counted.", "°C": [200, 300, 400], "backward": {"rev-vdW-DF2_zero_point_change_to_the_top_eV": -0.08, "rev-vdW-DF2_prefactor_over_the_top_at_300_°C_per_s": "1.5e+12", "log10_rate_constant_per_s": {"rev-vdW-DF2": [-5.0, -1.9, 0.2], "r²SCAN+rVV10": [-4.7, -1.7, 0.4], "optB88-vdW": [-5.6, -2.5, -0.3], "RPBE": [-22.6, -16.5, -12.2], "range": [17.9, 14.8, 12.6], "range_without_RPBE": [0.9, 0.8, 0.7]}}}, "in_rev-vdW-DF2": {"apart": {"H*": "H to 1 Si", "SiH2Cl*": "Si to 1 Si"}, "along_the_path": {"before": {"eV_against_the_top_on_the_structures_mesh": -0.72, "parting_Si1–H3_Å": 1.5, "bonded": "it lies clear of the slab"}, "top": {"eV_against_the_top_on_the_structures_mesh": 0.0, "parting_Si1–H3_Å": 1.87, "bonded": "Si to 1 Ti; H to 1 Si and 1 Ti"}, "after": {"eV_against_the_top_on_the_structures_mesh": -1.2, "parting_Si1–H3_Å": 2.73, "bonded": "Si to 1 Si and 1 Ti; H to 1 Ti; H to 1 Si and 1 Ti"}}, "at_the_top": {"bonds_to_the_slab_Å": {"Si1–Ti(s)": [3.1], "H3–Si(s)": [1.78], "H3–Ti(s)": [1.86]}, "own_bonds_Å": {"Si1–H2": 1.48, "Si1–H3": 1.87, "Si1–H4": 1.48, "Si1–Cl5": 2.05}, "bader_charge_e": -0.21, "bader_charges_e": {"Si1": 2.21, "H2": -0.58, "H3": -0.54, "H4": -0.59, "Cl5": -0.71}, "work_function_eV": {"the_layer_alone": 6.3, "with_it": 6.01}, "wavenumbers_cm-1": "268i 85 106 119 196 276 517 588 693 744 801 930 1497 2178 2221", "to_the_nearest_spectators_Å": ["H3–F(l) 2.42", "H3–F(l) 2.65", "Si1–F(l) 2.68"]}}, "notes": ["In rev-vdW-DF2 the reactant's state has a rearranged layer and slab, which by themselves lie 1.27 eV below those against which the top is taken. The path wasn't joined to it, so no energy or rate is taken from that state.", "On the clean face's lowest proposed path DFT found no saddle, as it only falls towards the products, so there is no top to compare."], "doubts": ["Some of these results are doubtful; see the notes after them."], "notes_on_the_results": {"doubts": ["H*, with the layer, moves an atom of the slab by about 2.27 Å, so it doesn't simply lie on the face as that was cut.", "In rev-vdW-DF2 1 of 5 starts of H* didn't stay as they were. The lowest of those moved an atom of the surface by 2.5 Å, 0.01 eV below the given state, which may be short-lived.", "SiH2Cl*, with the layer, moves an atom of the slab by about 2.26 Å, so it doesn't simply lie on the face as that was cut.", "In rev-vdW-DF2 1 of 4 starts of SiH2Cl* didn't stay as they were. The lowest of those moved an atom of the surface by 2.7 Å, 0.08 eV above the given state.", "The top, with the layer, moves an atom of the slab by about 2.02 Å, so it doesn't simply lie on the face as that was cut."]}, "run_times": ["a search for a fragment's layers with the learned potential PET-MAD (102 atoms): 4,499 s on 16 vCPUs (AMD EPYC).", "anneals by molecular dynamics, and relaxations with a learned potential, and not DFT (93 atoms): 82 s on one shared H100.", "relaxations with a learned potential, and not DFT (93 atoms): 4 s on one shared H100.", "rev-vdW-DF2 relaxation of a slab in our DFT code, 5 runs (93 atoms): 66 to 400 s each on 16 vCPUs (AMD EPYC, Intel Xeon).", "rev-vdW-DF2 single point on a slab in our DFT code, with a search for lower electronic states, 4 runs (93 to 98 atoms): 66 to 268 s each on 16 vCPUs (AMD EPYC, Intel Xeon).", "a search for a fragment's poses with the learned potential PET-MAD (77 atoms): 206 s on 16 vCPUs (AMD EPYC).", "a search for a step's saddles with the learned potential PET-MAD, 2 runs (77 to 98 atoms): 791 to 2,372 s each on 16 vCPUs (AMD EPYC).", "a search for a fragment's poses among spectators with the learned potential PET-MAD (98 atoms): 1,499 s on 16 vCPUs (AMD EPYC).", "rev-vdW-DF2 search for a saddle and its ends in our DFT code, with the learned potential PET-MAD choosing the steps (98 atoms): 727 s on 16 vCPUs (AMD EPYC).", "r²SCAN+rVV10 single point on a slab in our DFT code, with a search for lower electronic states, 2 runs (93 to 98 atoms): 291 to 376 s each on 16 vCPUs (Intel Xeon).", "optB88-vdW single point on a slab in our DFT code, with a search for lower electronic states, 2 runs (93 to 98 atoms): 48 to 80 s each on 16 vCPUs (AMD EPYC, Intel Xeon).", "RPBE single point on a slab in our DFT code, with a search for lower electronic states, 2 runs (93 to 98 atoms): 74 to 82 s each on 16 vCPUs (Intel Xeon).", "rev-vdW-DF2 force constants of an adsorbate by finite differences in our DFT code (98 atoms): 440 s on 16 vCPUs (Intel Xeon)."]}